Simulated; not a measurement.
{"material": "amorphous Sb₁₅Te₅₆S₂₀Se₉", "nominal_atomic_percent": {"S": 20.0, "Sb": 15.0, "Se": 9.0, "Te": 56.0}, "how_its_cells_were_made": "A learned potential (a NEP) cooled 6 melts of about 100 atoms (starting temperature 1200 K) at 0.7 K/ps, under 0.3 GPa, and another, PET-MAD, annealed them. VASP, in r²SCAN+rVV10 without spin, then relaxed each glass's atoms and volume at 0 K. The melts were cooled under a load, which was chosen to bring six trial glasses near their measured densities. So fast a quench leaves more disorder than a real glass has, and the composition may really crystallise or unmix.", "cell": "Number 5 of 6. One cell's values scatter about the glass's.", "atoms_in_the_cell": {"S": 20, "Sb": 14, "Se": 9, "Te": 55}, "structure": {"method": "A learned potential's quench, last relaxed in r²SCAN+rVV10 by our DFT code.", "cubic_cell_side_angstrom": 14.738, "positions_angstrom": {"S": [[13.37, 3.55, 12.55], [11.98, 0.63, 10.86], [7.87, 8.57, 11.83], [8.93, 10.53, 9.08], [11.17, 6.36, 11.6], [11.1, 8.15, 10.61], [4.35, 13.3, 3.88], [4.39, 9.83, 11.78], [6.64, 13.02, 1.25], [6.02, 8.58, 8.6], [3.02, 10.56, 8.63], [12.39, 2.53, 2.43], [7.42, 1.05, 3.94], [9.36, 4.0, 3.59], [2.51, 6.97, 10.47], [5.51, 7.27, 13.92], [10.79, 0.72, 5.03], [3.73, 9.93, 0.94], [8.43, 2.66, 7.03], [10.81, 4.97, 0.16]], "Sb": [[8.12, 10.2, 6.67], [12.89, 0.84, 8.54], [5.62, 7.64, 11.4], [9.34, 6.36, 13.36], [14.09, 1.23, 11.98], [3.21, 7.95, 14.33], [11.67, 6.89, 1.34], [6.78, 12.81, 3.74], [9.86, 1.69, 2.9], [8.74, 8.14, 9.54], [7.36, 3.56, 5.02], [5.49, 10.87, 9.16], [4.18, 13.35, 1.42], [8.62, 0.4, 6.11]], "Se": [[4.32, 2.29, 9.6], [14.1, 12.76, 12.36], [10.31, 8.54, 14.41], [6.29, 12.03, 6.86], [3.92, 1.24, 1.12], [0.44, 1.58, 9.64], [0.43, 14.5, 0.79], [6.76, 10.15, 3.77], [9.76, 7.4, 4.87]], "Te": [[14.18, 12.98, 8.36], [8.27, 9.68, 1.72], [9.65, 14.03, 8.79], [12.13, 11.34, 9.09], [6.44, 4.22, 0.07], [5.31, 4.74, 7.76], [3.45, 6.16, 1.86], [1.2, 7.01, 6.85], [14.61, 3.8, 14.6], [3.26, 1.11, 11.8], [0.62, 8.48, 10.9], [10.59, 12.78, 14.59], [1.44, 10.24, 2.24], [14.33, 8.7, 8.25], [6.97, 13.16, 12.13], [0.6, 4.51, 3.23], [7.62, 4.85, 10.48], [3.45, 4.58, 5.73], [13.12, 4.88, 9.26], [9.17, 1.86, 13.35], [5.85, 3.41, 12.16], [2.43, 0.65, 6.8], [5.92, 6.63, 3.83], [5.32, 0.26, 8.39], [14.39, 9.92, 0.07], [0.63, 4.37, 7.68], [1.85, 4.66, 10.84], [1.29, 7.34, 3.28], [11.22, 5.25, 7.36], [11.43, 0.7, 14.4], [11.38, 9.8, 2.94], [11.21, 8.0, 6.9], [14.19, 7.13, 14.72], [3.13, 13.38, 10.49], [12.91, 10.53, 11.74], [7.96, 1.01, 9.96], [9.53, 12.19, 12.13], [2.58, 11.33, 6.42], [14.13, 13.16, 4.89], [13.25, 13.65, 2.27], [13.84, 9.87, 4.3], [5.61, 11.1, 13.48], [3.91, 1.91, 4.87], [1.85, 0.98, 2.65], [1.83, 12.22, 12.65], [7.18, 1.63, 0.67], [14.63, 1.11, 5.67], [7.98, 6.89, 2.09], [12.61, 4.51, 3.73], [2.47, 4.34, 13.54], [7.66, 6.27, 6.22], [3.42, 9.36, 4.78], [10.41, 12.35, 3.49], [10.42, 11.87, 6.21], [9.85, 3.17, 10.38]]}}, "density": {"method": "The volume that VASP's r²SCAN+rVV10 gave after the learned potential's quench.", "known_error": "It was about 4% under the measured density in 32 chalcogenide glasses and films.", "g_per_cm3": 5.23}, "thermal_conductivity": {"method": "Calculated by the harmonic theory of Allen and Feldman, in r²SCAN+rVV10 without spin, by our plane-wave PAW DFT code. That relaxed the cell's atoms again at its volume, to 0.003 eV/Å, and found its force constants by perturbation theory, at 300 eV and Γ. They were interpolated to 4×4×4 wavevectors. The long-ranged forces of the Born charges are left out in this cell, where the filled and empty levels at that k-point, which may be a defect's, lie within 0.5 eV, and the levels there are smeared by 0.05 eV. A mode's diffusivity sums its couplings to the others by the heat flux, and we gave that sum's delta function a Gaussian's standard deviation of 0.29 meV, which is four spacings of the lower half of the modes. The modes have Bose–Einstein statistics, and the structure is frozen at every temperature. Anharmonicity, the long free paths of sound waves, any electrons' heat and a film's interfaces are left out.", "known_error": "It usually reads low, and it failed its check on changes. For about 35 chalcogenide glasses and films at room temperature, it gave a median of about 0.75 of the measured value, and 0.6 to 1.15 for eight in ten. Most bulk selenides read about 0.7, as did Ge₂Sb₂Te₅, the best-measured film, while one laboratory's films and two Te-rich glasses mostly read high. It followed the changes among bulk Ge–Ga–Se glasses, but among like tellurides it did worse than assuming none. Other temperatures are unchecked, and many such glasses soften or crystallise below 600 K.", "at_300_k_w_per_m_k": 0.147, "along_x_y_and_z_at_300_k_w_per_m_k": [0.16, 0.13, 0.15], "by_temperature_w_per_m_k": {"100 K": 0.139, "150 K": 0.144, "200 K": 0.146, "250 K": 0.146, "300 K": 0.147, "400 K": 0.147, "500 K": 0.148, "600 K": 0.148}}, "run_times": ["r²SCAN+rVV10 relaxation, perturbation theory and Allen–Feldman sums in our DFT code (98 atoms): 863 s on 16 vCPUs (AMD EPYC)."]}